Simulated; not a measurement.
{"formula": "BaAl2Si3O4N4", "space_group": "Cmc2_1", "property": "spin–orbit splittings at the band edges", "method": {"name": "r²SCAN with spin–orbit coupling", "program": "dft", "known_error": "In our tests on 11 semiconductors with no atom heavier than tellurium, r²SCAN's split-off energies were typically 5% under the measured ones (in Carrier and Wei, arXiv:cond-mat/0403409), while its gaps are usually too narrow, and its spin splittings have had only one test against measurement (Sakano et al., arXiv:1205.3005)."}, "notes": ["The bands, and so the gap, were made self-consistent with spin–orbit coupling, with no atom moved.", "Coordinates of k are in the reciprocal axes of the conventional cell.", "The remaining notes are on the crystal's structure and ground state.", "The gap in r²SCAN is typically 20 to 30% too narrow, by our tests."], "values": {"r²SCAN_gap_without_the_coupling_eV": 4.03, "r²SCAN_gap_with_the_coupling_eV": 4.03, "valence_top_at": "near k = (0, 0.67, 0)", "conduction_bottom_at": "Γ", "valence_spin_splitting_meV": 0, "conduction_spin_splitting_meV": 0, "conduction_spin_splitting_coefficient_α_eV_Å": "under 0.05"}, "structure": {"cell": {"a": 5.729, "b": 13.524, "c": 9.508}, "sites": [["Ba", "4a", 0, 0.0165, 0], ["Al", "4a", 0, 0.2873, 0.0377], ["Al", "4a", 0, 0.4736, 0.2541], ["Si", "4a", 0, 0.298, 0.4853], ["Si", "8b", 0.2445, 0.3265, 0.7606], ["O", "4a", 0, 0.4068, 0.4104], ["O", "4a", 0, 0.4068, 0.1016], ["O", "8b", 0.2494, 0.0502, 0.2592], ["N", "4a", 0, 0.2081, 0.35], ["N", "4a", 0, 0.2874, 0.8446], ["N", "8b", 0.246, 0.2893, 0.5881]], "relaxed_in": "r²SCAN", "starting_structure": "a calculated one from the Open Quantum Materials Database"}, "ground_state": {"method": "r²SCAN", "program": "dft", "energy_above_hull_meV_per_atom": 0, "magnetic_order": "none"}, "notes_on_the_results": {"notes": ["Without the coupling, the valence edge at the zone-boundary point k = (0, 1, 0) has three levels within 212 meV. With it, the second pair of levels there lies 111 meV lower than the first, and the third 212 meV lower. The closest fit to one threefold level has a split-off energy of under 1 meV. That doesn't count as a value, since unrelated levels can fit so small an energy by chance.", "Without the coupling, the conduction edge isn't a threefold level that lies clear of the other bands, so it gets no split-off energy.", "Spins at the valence edge: the band's two branches lie within 1 meV of each other. The edge lies 0.155 Å⁻¹ from the zone-boundary point k = (0, 1, 0), where time reversal makes them meet, and 1.7 meV higher than the band there. That is more than the splitting, so the edge has been moved by something else, and no linear coefficient describes it.", "Spins at the conduction edge: the band's two branches lie within 1 meV of each other. Near Γ they have no splitting that is linear in k, or one with a coefficient under 0.05 eV Å. The fit gives about 0.008, which is too small to be resolved here."]}, "run_times": {"this_property": ["r²SCAN+SOC single point with band energies (28 atoms, 32 k-points, with a search for the band edges over many further k-points): 80 s on 16 vCPUs (AMD EPYC)."]}}